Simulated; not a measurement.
{"material": "amorphous SiO₂/largely crystalline HfO₂ with an oxide layer of 50% Dy and 50% Li", "family": "dipole layers between amorphous silica and largely crystalline hafnia", "design": {"dopant": "Li", "codopant": "Dy", "share": 50}, "added_cations_1e14_per_cm2": {"Dy": 3.63, "Li": 3.63}, "method": "Learned potentials made this structure. NEP89 quenched the two films, and PET-MAD relaxed them, and then, with every mass set to 25 u, melted the middle of the stack at 5000 K, held it at 3200 K for 4.5 ps, cooled it to 1400 K in 9 ps and then to 100 K, and relaxed it. r²SCAN in our DFT code at 500 eV (PAW, Γ point, dipole correction) then relaxed it for up to 12 steps, towards 0.12 eV/Å. Atoms tagged 0 stayed where the potentials put them, and those tagged 2 moved as one body. The undoped stacks' and crystalline oxides' values were calculated beforehand in our DFT code, with the same PAW files. A threshold shift is the vacuum step of a blank, which is the same stack with a layer of HfO₂, less this stack's. The learned potential is poor for open 4f shells, so it melted Y in place of Dy, and only the DFT relaxation tells the two apart. There Dy is trivalent, with its 4f electrons held in the core, so their levels are left out of the gap.", "check_against_measurements": "This method missed its check: for six elements, differences between mean shifts were 0.32 V off, where 0.25 was allowed and predicting no change gives 0.44. That supports a large change's direction, and not its size. The other quantities are unchecked. Measured with Dy alone, in other stacks: about −0.25 V from a 1 nm cap, of which an unknown share reached the interface (Van Elshocht et al., Journal of Vacuum Science and Technology B 27, 209, 2009). No measured shift was compared for Li.", "limits": "There is no silicon channel, gate metal or fixed charge, and the layer was put at the interface by hand. The potentials have no explicit long-range electrostatics. PET-MAD's energies favour large dipoles more than r²SCAN's do, so it probably exaggerates differences between layers. The slab's free faces can set its gap. The melt's height is fixed by an assumed volume for each oxide, which the added thickness mostly repeats.", "note": "This is one small glass. Its step scatters from glass to glass by 0.6 to 1.2 V, depending on the layer, so only the mean of many is a prediction. A state's shares are as our DFT code divides it among the atoms, and another division would give other shares.", "caution": "Some of these results are doubtful; see the notes after them.", "zero_of_the_shifts": "The blank only adds HfO₂ to HfO₂, which should shift nothing, yet its vacuum step lies 0.26 ± 0.05 V from that of the stack with no layer, for an unknown cause. So the zero of these shifts is unsure by about that much, and those from the blank were mostly more negative than the measured ones.", "threshold_shift_of_all_cells_V": {"mean": -0.614, "standard_error": 0.071, "cells": 128, "mean_from_the_stack_with_no_layer": -0.349}, "r2SCAN": {"vacuum_step_hafnia_less_silica_eV": -0.323, "slab_gap_eV": 4.447, "highest_filled_state_shares": {"O": 0.94, "Si": 0.02, "Hf": 0.03, "Dy": 0.0, "Li": 0.01}, "lowest_empty_state_shares": {"O": 0.68, "Si": 0.21, "Hf": 0.02, "Dy": 0.06, "Li": 0.03}, "threshold_shift_V": -0.822, "largest_force_left_eV_per_angstrom": 0.17, "dopants": {"Dy": {"effective_coordination_number": 4.78, "oxygen_bond_angstrom": 2.218, "share_of_its_oxygens_on_Si": 0.47, "share_of_its_oxygens_on_Hf": 0.6}, "Li": {"effective_coordination_number": 2.76, "oxygen_bond_angstrom": 1.953, "share_of_its_oxygens_on_Si": 0.42, "share_of_its_oxygens_on_Hf": 0.58}}, "Si_O_Si_bridges": 45, "oxygens_on_one_Si": 7, "O_O_bonds": 0}, "structure_from_the_learned_potentials": {"cell_angstrom": [10.5, 10.5, 28.0], "elements": "O O O O O O O O O Si O O Si Si O Si Si Si O O O O O O O Si O O O O O Si O O O O O O O O O O Si Si Si O Si O O O Si O O O Si Si O O Si Si Si O Si O Si Si O O Si O Si Si O Hf O O Hf Hf Hf O O Hf Hf O O O O Hf O O O O Hf Hf Hf Hf Hf O O O O Hf Hf O O O Hf O Hf O O O Hf Hf O O Hf O O Hf O Hf O O O Hf Hf O O O O O O Hf O O O O O O O O O O O Dy Dy Li O O Li O O O Li O Li O Dy Dy", "tags": "0110111011010100010100100010011100100001110011011111110100010000010011112111221212211112112211111122211222221222112122222212122111112212221211111111111111111111", "positions_angstrom": [[2.528, 2.356, 7.643], [2.898, 7.89, 10.87], [10.307, 1.87, 12.206], [9.384, 2.866, 5.37], [2.5, 2.335, 12.178], [1.782, 3.178, 17.207], [9.781, 9.99, 13.161], [5.701, 1.542, 8.028], [4.045, 2.039, 10.014], [1.698, 7.794, 9.804], [9.777, 0.232, 5.64], [0.786, 6.562, 10.292], [1.121, 2.605, 8.417], [1.023, 2.73, 11.572], [4.651, 5.591, 5.1], [5.046, 5.304, 8.255], [5.757, 1.38, 6.416], [9.769, 9.374, 9.648], [10.267, 6.33, 7.456], [9.21, 0.07, 10.565], [6.161, 8.542, 7.758], [0.676, 4.146, 8.26], [4.962, 8.804, 12.388], [8.3, 8.687, 6.088], [2.06, 7.514, 8.241], [2.782, 2.344, 6.024], [3.085, 10.43, 11.464], [6.246, 7.569, 5.315], [6.214, 5.723, 7.223], [9.118, 7.953, 10.124], [0.873, 9.196, 9.846], [9.705, 6.529, 10.632], [2.756, 3.814, 5.336], [6.211, 10.37, 5.941], [6.611, 2.175, 10.55], [10.495, 1.789, 7.576], [9.468, 9.701, 8.094], [2.093, 6.323, 5.931], [4.251, 1.66, 5.802], [4.746, 9.281, 9.755], [1.128, 2.295, 9.994], [6.516, 7.641, 10.607], [6.706, 8.83, 6.261], [8.045, 3.649, 5.957], [3.93, 9.095, 11.152], [5.472, 6.178, 12.712], [3.29, 5.213, 5.919], [7.341, 7.978, 13.227], [0.78, 4.269, 11.899], [4.788, 6.659, 9.075], [3.636, 1.447, 11.456], [5.568, 4.042, 9.143], [5.018, 1.36, 12.324], [9.459, 6.097, 12.153], [1.117, 7.121, 6.97], [6.549, 2.162, 12.311], [1.428, 1.684, 5.376], [7.371, 4.934, 5.128], [9.78, 4.975, 8.222], [0.13, 5.278, 13.074], [6.162, 5.963, 5.618], [6.855, 2.518, 5.98], [9.676, 9.382, 6.524], [8.59, 4.231, 7.397], [10.389, 1.69, 5.944], [5.66, 8.031, 9.247], [3.717, 4.89, 7.449], [0.492, 8.458, 6.278], [6.146, 7.557, 12.263], [9.082, 5.322, 9.669], [5.504, 2.401, 9.393], [9.316, 0.566, 12.11], [3.552, 9.097, 22.9], [3.493, 4.33, 17.324], [1.118, 6.301, 13.738], [5.26, 3.236, 17.238], [1.803, 2.696, 22.469], [1.804, 7.946, 22.467], [0.004, 4.222, 17.539], [7.055, 6.656, 22.836], [3.593, 0.342, 19.162], [3.552, 5.282, 21.369], [5.303, 7.945, 22.468], [3.652, 4.684, 15.4], [8.86, 2.894, 16.891], [5.337, 0.526, 17.088], [7.066, 5.502, 19.235], [0.056, 0.032, 21.368], [8.183, 7.913, 16.823], [9.891, 4.31, 14.146], [0.051, 3.847, 22.893], [5.302, 9.412, 21.08], [1.826, 1.769, 18.788], [5.285, 1.766, 18.741], [5.462, 6.895, 18.77], [0.283, 9.583, 17.5], [7.054, 4.239, 17.474], [8.901, 0.035, 17.377], [0.054, 6.658, 22.836], [3.554, 1.407, 22.842], [1.804, 4.161, 21.078], [6.995, 9.528, 17.471], [3.576, 9.857, 17.223], [8.805, 9.416, 21.076], [1.805, 1.434, 20.888], [8.806, 6.687, 20.882], [8.803, 2.694, 22.462], [0.054, 9.099, 22.893], [8.819, 1.556, 18.726], [7.05, 3.845, 22.889], [5.3, 1.433, 20.882], [7.054, 1.406, 22.833], [8.705, 6.908, 18.677], [1.643, 6.808, 18.748], [5.303, 6.684, 20.884], [7.068, 9.849, 15.416], [5.301, 2.695, 22.463], [8.802, 4.164, 21.074], [8.809, 1.436, 20.88], [0.052, 5.281, 21.367], [1.806, 6.683, 20.884], [7.053, 0.029, 21.367], [0.114, 0.335, 19.274], [3.553, 3.848, 22.895], [0.039, 5.478, 19.222], [7.052, 5.281, 21.367], [3.553, 0.03, 21.373], [3.542, 2.902, 19.002], [3.526, 9.851, 15.24], [5.069, 8.496, 17.62], [3.553, 5.835, 18.999], [2.233, 8.462, 17.851], [1.806, 9.41, 21.076], [8.804, 7.948, 22.464], [7.014, 0.297, 19.179], [3.553, 6.656, 22.839], [0.053, 1.406, 22.839], [5.301, 4.162, 21.073], [10.399, 8.001, 18.734], [7.054, 9.097, 22.893], [7.138, 2.775, 18.905], [1.775, 0.473, 17.234], [10.475, 2.823, 18.969], [7.11, 8.095, 19.08], [5.688, 5.814, 17.153], [5.374, 0.14, 14.448], [8.348, 2.978, 14.595], [7.336, 4.357, 10.735], [7.852, 1.163, 12.608], [8.822, 5.436, 17.289], [7.274, 6.427, 15.973], [1.569, 5.66, 17.121], [6.968, 3.73, 12.466], [6.197, 2.202, 14.153], [1.737, 9.234, 14.583], [7.118, 4.561, 15.383], [2.12, 5.802, 15.129], [0.254, 8.983, 15.669], [5.393, 4.509, 14.09], [8.815, 8.747, 14.633]]}, "structure_after_r2SCAN": {"cell_angstrom": [10.5, 10.5, 28.0], "elements": "O O O O O O O O O Si O O Si Si O Si Si Si O O O O O O O Si O O O O O Si O O O O O O O O O O Si Si Si O Si O O O Si O O O Si Si O O Si Si Si O Si O Si Si O O Si O Si Si O Hf O O Hf Hf Hf O O Hf Hf O O O O Hf O O O O Hf Hf Hf Hf Hf O O O O Hf Hf O O O Hf O Hf O O O Hf Hf O O Hf O O Hf O Hf O O O Hf Hf O O O O O O Hf O O O O O O O O O O O Dy Dy Li O O Li O O O Li O Li O Dy Dy", "tags": "0110111011010100010100100010011100100001110011011111110100010000010011112111221212211112112211111122211222221222112122222212122111112212221211111111111111111111", "positions_angstrom": [[2.528, 2.356, 7.643], [2.908, 7.896, 10.864], [10.246, 2.079, 12.204], [9.384, 2.866, 5.37], [2.508, 2.322, 12.164], [1.996, 3.46, 16.572], [9.986, 9.999, 12.784], [5.701, 1.542, 8.028], [4.007, 2.087, 9.967], [1.712, 7.809, 9.8], [9.777, 0.232, 5.64], [0.79, 6.576, 10.262], [1.121, 2.605, 8.417], [1.069, 2.821, 11.578], [4.651, 5.591, 5.1], [5.046, 5.304, 8.255], [5.757, 1.38, 6.416], [9.826, 9.438, 9.642], [10.267, 6.33, 7.456], [9.332, 0.284, 10.366], [6.161, 8.542, 7.758], [0.676, 4.146, 8.26], [5.038, 8.769, 12.289], [8.3, 8.687, 6.088], [2.06, 7.514, 8.241], [2.782, 2.344, 6.024], [3.133, 10.44, 11.448], [6.246, 7.569, 5.315], [6.214, 5.723, 7.223], [9.178, 8.049, 10.228], [0.926, 9.232, 9.81], [9.725, 6.575, 10.647], [2.756, 3.814, 5.336], [6.211, 10.37, 5.941], [6.636, 2.082, 10.406], [10.495, 1.789, 7.576], [9.468, 9.701, 8.094], [2.093, 6.323, 5.931], [4.251, 1.66, 5.802], [4.717, 9.277, 9.7], [1.128, 2.349, 10.007], [6.611, 7.701, 10.492], [6.706, 8.83, 6.261], [8.045, 3.649, 5.957], [3.952, 9.091, 11.121], [5.434, 6.08, 12.269], [3.29, 5.213, 5.919], [7.301, 7.706, 13.186], [0.93, 4.365, 11.941], [4.789, 6.658, 9.074], [3.652, 1.466, 11.415], [5.581, 4.049, 9.136], [5.071, 1.468, 12.196], [9.531, 6.085, 12.172], [1.117, 7.121, 6.97], [6.674, 2.214, 12.113], [1.428, 1.684, 5.376], [7.371, 4.934, 5.128], [9.78, 4.975, 8.222], [0.367, 5.491, 13.052], [6.162, 5.963, 5.618], [6.855, 2.518, 5.98], [9.676, 9.382, 6.524], [8.59, 4.231, 7.397], [10.389, 1.69, 5.944], [5.655, 8.04, 9.214], [3.717, 4.89, 7.449], [0.492, 8.458, 6.278], [6.156, 7.484, 12.106], [9.078, 5.388, 9.657], [5.481, 2.407, 9.358], [9.388, 0.671, 11.938], [3.694, 9.426, 22.281], [3.679, 4.63, 16.769], [1.261, 6.715, 13.407], [5.41, 3.469, 16.547], [1.945, 3.025, 21.851], [1.945, 8.274, 21.849], [0.196, 4.527, 16.695], [7.197, 6.985, 22.218], [3.761, 0.646, 18.557], [3.694, 5.61, 20.75], [5.445, 8.273, 21.85], [3.71, 4.95, 14.836], [8.872, 3.071, 16.253], [5.498, 0.746, 16.456], [7.179, 5.791, 18.606], [0.198, 0.36, 20.75], [8.277, 8.047, 16.294], [10.358, 4.61, 14.346], [0.193, 4.175, 22.274], [5.444, 9.74, 20.461], [1.952, 2.106, 18.155], [5.44, 2.045, 18.113], [5.598, 7.164, 18.171], [0.447, 9.868, 16.991], [7.201, 4.527, 16.869], [9.045, 0.249, 16.852], [0.196, 6.986, 22.217], [3.696, 1.735, 22.223], [1.946, 4.489, 20.459], [7.163, 9.75, 16.948], [3.691, 10.102, 16.702], [8.947, 9.744, 20.457], [1.947, 1.763, 20.269], [8.948, 7.015, 20.263], [8.945, 3.023, 21.844], [0.196, 9.427, 22.275], [8.954, 1.867, 18.092], [7.192, 4.174, 22.27], [5.442, 1.761, 20.263], [7.196, 1.734, 22.214], [8.864, 7.129, 18.088], [1.76, 7.066, 18.168], [5.445, 7.012, 20.266], [7.305, 9.941, 14.897], [5.443, 3.024, 21.844], [8.944, 4.492, 20.456], [8.95, 1.764, 20.261], [0.194, 5.609, 20.749], [1.948, 7.011, 20.266], [7.195, 0.358, 20.748], [0.27, 0.683, 18.677], [3.695, 4.176, 22.277], [0.198, 5.756, 18.582], [7.194, 5.609, 20.749], [3.695, 0.358, 20.755], [3.718, 3.202, 18.393], [3.609, 10.032, 14.735], [5.215, 8.742, 17.019], [3.692, 6.12, 18.441], [2.372, 8.753, 17.356], [1.948, 9.738, 20.457], [8.946, 8.276, 21.846], [7.126, 0.6, 18.571], [3.695, 6.984, 22.221], [0.195, 1.734, 22.221], [5.442, 4.49, 20.455], [10.526, 8.277, 18.171], [7.196, 9.425, 22.274], [7.257, 3.078, 18.311], [1.923, 0.764, 16.645], [10.598, 3.131, 18.181], [7.255, 8.36, 18.524], [5.707, 6.029, 16.547], [5.551, 0.311, 14.18], [8.562, 3.289, 14.087], [7.292, 4.562, 10.473], [7.896, 1.12, 12.422], [8.975, 5.626, 16.741], [7.005, 6.837, 15.148], [1.756, 5.971, 16.505], [7.235, 3.758, 12.125], [6.386, 2.38, 13.868], [1.819, 9.481, 14.074], [7.303, 4.872, 14.794], [2.432, 6.302, 14.696], [0.4, 9.148, 15.214], [5.471, 4.51, 13.75], [9.0, 8.715, 14.233]]}, "notes_on_the_results": {"known_limit": "Where our DFT code holds a lanthanide's 4f shell in the core, it uses pslibrary's PAW files with an added f projector. That projector was set by agreement with VASP, so a repeat in VASP isn't wholly independent. "}, "run_times": ["melt and quench of 2 cells with the learned potential PET-MAD, 64 runs (160 atoms): 2,082 to 7,195 s each on 4 vCPUs (AMD EPYC, Intel Xeon).", "r²SCAN relaxation in our DFT code, 128 runs (160 atoms): 103 to 866 s each on 16 vCPUs (AMD EPYC, Intel Xeon).", "HSE06 single point in our DFT code, 4 runs (160 atoms): 633 to 886 s each on 16 vCPUs (AMD EPYC, Intel Xeon)."]}